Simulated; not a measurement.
{"formula": "FeCoPt6", "space_group": "P4/mmm", "property": "electric field gradients and quadrupole couplings", "method": {"name": "r²SCAN", "program": "dft", "known_error": "These runs use the DFT code's usual PAW data, as the ground state did."}, "notes": ["The gradients are for atoms at rest. Vzz is the tensor's principal value of largest size. A coupling is the size of eQVzz/h, for the isotope's tabulated quadrupole moment Q (Stone, IAEA, INDC(NDS)-0833, 2021). A site's number counts its element's sites in the structure's order.", "Spin–orbit coupling is left out, which can move the gradients at and beside Pt. In our tests it moved some heavy elements' by next to nothing, and Bi's in Bi₂Se₃ by over half.", "The remaining notes are on the crystal's structure and ground state.", "r²SCAN puts the magnetic metals Cr, Fe and Co too low in energy beside many of their compounds, so one that has been made can seem unstable, most of all where that element is among its competing phases.", "r²SCAN can give a metal moments that are too large, or that the real one lacks, and can choose the wrong order."], "caution": "Some of these results are doubtful; see the notes after them.", "structure": {"cell": {"a": 3.872, "c": 7.765}, "sites": [["Fe", "1a", 0, 0, 0], ["Co", "1b", 0, 0, 0.5], ["Pt", "1c", 0.5, 0.5, 0], ["Pt", "1d", 0.5, 0.5, 0.5], ["Pt", "4i", 0, 0.5, 0.2497]], "relaxed_in": "r²SCAN", "starting_structure": "a calculated one from the Alexandria database"}, "values": {"sites": {"Fe": {"Vzz_1e21_V_per_m2": 1.94, "asymmetry": 0.22}, "Co": {"Vzz_1e21_V_per_m2": -2.1, "asymmetry": 0.57, "isotope": "59Co", "quadrupole_coupling_size_MHz": 21.3, "highest_NQR_line_MHz": 4.41}, "Pt1": {"Vzz_1e21_V_per_m2": -7.27, "asymmetry": 0.66, "Vzz_axis": "along c"}, "Pt2": {"Vzz_1e21_V_per_m2": -3.94, "asymmetry": 0.07, "Vzz_axis": "along c"}, "Pt3": {"Vzz_1e21_V_per_m2": -5.2, "asymmetry": 0.44, "Vzz_axis": "at right angles to c"}}}, "ground_state": {"method": "r²SCAN", "program": "dft", "energy_above_hull_meV_per_atom": 2, "magnetic_order": "antiferromagnetic"}, "notes_on_the_results": {"notes": ["By Löwdin's projections in the DFT code, Pt1's d orbitals hold 8.99 electrons, and dxy + dx²−y² − (dxz + dyz)/2 − dz² is +0.07, with z along the axis of Vzz; Pt2's d orbitals hold 8.98 electrons, and dxy + dx²−y² − (dxz + dyz)/2 − dz² is +0.08, with z along the axis of Vzz; Pt3's d orbitals hold 8.98 electrons, and dxy + dx²−y² − (dxz + dyz)/2 − dz² is +0.08, with z along the axis of Vzz. These counts move charge from anions to cations, so they compare only between sites with like neighbours, and to about 0.03 electron. A positive imbalance makes Vzz more positive, but uneven p orbitals, which aren't counted, often outweigh it.", "The gradient at Pt1, Pt2 and Pt3 is what is left of large parts that cancel.", "At Fe and Co, a coarser mesh of k-points may change the gradient by up to a quarter, or by 0.04 × 10²¹ V/m² where it is small.", "We haven't compared a gradient at Pt1, Pt2 and Pt3 with measurement, so the known error doesn't cover it.", "The gradients are those of the magnetic state, whose order, uneven filling of the orbitals or slight distortion can give a site a gradient or an asymmetry that the structure's symmetry forbids. Where it makes a site's atoms differ, the largest is given. Vzz runs from −5.20 to −4.91 at Pt3. An NQR line leaves out the hyperfine field of that order, which would split it.", "The remaining notes are on the crystal's structure and ground state.", "In its magnetic order, a distortion strains the crystal by up to 0.2% and shifts atoms by up to 0.02 Å, which is averaged out in the structure that is given."]}, "run_times": {"this_property": ["r²SCAN single point with electric field gradients (16 atoms, 784 k-points, spin-polarised): 6.6 min on 16 vCPUs (Intel Xeon).", "r²SCAN single point with electric field gradients on a coarser k-mesh as a check (16 atoms, 400 k-points, spin-polarised): 60 s on 16 vCPUs (Intel Xeon).", "r²SCAN single point (16 atoms, 400 k-points, spin-polarised): 65 s on 16 vCPUs (AMD EPYC).", "Together these used 2.3 vCPU-hours."]}}